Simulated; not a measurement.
{"formula": "C28H22CuF12N8OP2", "space_group": "C2", "property": "magnetic ordering temperature, exchange couplings and magnons", "method": {"name": "r²SCAN+rVV10 fit to collinear orders' energies, with a classical Monte Carlo", "program": "The DFT code and UppASD 6.0.2", "known_error": "Our tests had too few crystals with such spins to give its error."}, "notes": ["These values belong to the calculated collinear order, which may well not be the real one, and another order would have others.", "The couplings are from the energies of collinear orders, with the relaxed crystal held. 10 runs were made, in cells of up to 148 atoms. The k-meshes have 8 to 12 points.", "The remaining notes are on the crystal's structure and ground state.", "r²SCAN binds monovalent Cu in oxides too weakly against divalent Cu and the metal, by about 0.1 eV for each Cu atom in our test against measurement. So it makes Cu₂O unstable against CuO and Cu, though the real one is stable.", "Without a U, the gap in r²SCAN+rVV10 of a compound with moments on an open d shell can be several times too narrow.", "r²SCAN+rVV10 can choose the wrong magnetic order, or give one to a crystal that really has none."], "caution": "Some of these results are doubtful; see the notes after them.", "values": {"curie_temperature_K": null}, "structure": {"cell": {"a": 21.216, "b": 8.016, "c": 8.678, "beta": 93.83}, "sites": [["Cu", "2a", 0, -0.0031, 0], ["C", "4c", 0.0316, 0.1722, 0.2978], ["C", "4c", 0.0721, 0.2574, 0.4023], ["C", "4c", 0.0968, 0.785, 0.4792], ["C", "4c", 0.1034, 0.7127, 0.3361], ["C", "4c", 0.1153, 0.0857, 0.1591], ["C", "4c", 0.1323, 0.0128, 0.0131], ["C", "4c", 0.1367, 0.2488, 0.3866], ["C", "4c", 0.1468, 0.8969, 0.7265], ["C", "4c", 0.1511, 0.8301, 0.5692], ["C", "4c", 0.1639, 0.6894, 0.2876], ["C", "4c", 0.1589, 0.159, 0.2649], ["C", "4c", 0.1936, 0.9862, 0.9703], ["C", "4c", 0.201, 0.9275, 0.8242], ["C", "4c", 0.2151, 0.7418, 0.384], ["P", "4c", 0.1229, 0.4392, 0.8414], ["O", "2a", 0, 0.7253, 0], ["N", "4c", 0.0528, 0.0894, 0.1785], ["N", "4c", 0.083, 0.9792, 0.9131], ["N", "4c", 0.0889, 0.9225, 0.7736], ["N", "4c", 0.2095, 0.8104, 0.5221], ["H", "4c", 0.019, 0.1708, 0.6934], ["H", "4c", 0.0345, 0.6553, 0.9722], ["H", "4c", 0.0511, 0.8037, 0.5242], ["H", "4c", 0.0538, 0.3304, 0.4941], ["H", "4c", 0.0621, 0.6756, 0.2638], ["H", "4c", 0.1712, 0.6328, 0.177], ["H", "4c", 0.1696, 0.314, 0.466], ["H", "4c", 0.2091, 0.1506, 0.2508], ["H", "4c", 0.234, 0.0106, 0.05], ["H", "4c", 0.2471, 0.9046, 0.7826], ["H", "4c", 0.2371, 0.2278, 0.6522], ["F", "4c", 0.0659, 0.3625, 0.9332], ["F", "4c", 0.0724, 0.5132, 0.7121], ["F", "4c", 0.1183, 0.6115, 0.9408], ["F", "4c", 0.1279, 0.2691, 0.7438], ["F", "4c", 0.1733, 0.3675, 0.9732], ["F", "4c", 0.1803, 0.5187, 0.7525]], "relaxed_in": "r²SCAN+rVV10", "starting_structure": "a measured one from the Crystallography Open Database"}, "ground_state": {"method": "r²SCAN+rVV10", "program": "dft", "energy_above_hull_meV_per_atom": 230, "magnetic_order": "ferromagnetic", "kind_of_order_is_decided_in_this_method": false}, "notes_on_the_results": {"notes": ["The fit is too poor for any of the figures below to be given as a value. Such a misfit comes from couplings of more than two spins, from orbitals that are filled differently in different orders, or from longer couplings than could be fitted.", "They are fitted to E = −Σ J e·e over pairs of unit vectors, so a positive J favours parallel spins. There are 3 couplings, out to 11.3 Å, which take in those of longer bonds. Of the couplings, 1 is too small to tell from none, and taken as none. The fit misses the energies by 0.00 meV per spin, where those energies span 0.00 meV per spin. The spins are Cu 1.0 μB, by the orders' net moments.", "No coupling reaches 0.01 meV, so its spins are as good as free, and there are no values.", "The remaining notes are on the crystal's structure and ground state.", "Its volume ends 7% smaller than in the measured structure from which it began. The calculation leaves out thermal and zero-point expansion.", "The magnetic order is undecided, since the lowest states are too close to rank with confidence. The spins lie 8.0 Å or more apart and hardly couple, so they would be paramagnetic at all but the lowest temperatures."]}, "run_times": {"this_property": ["r²SCAN+rVV10 single point, 10 runs (148 atoms, spin-polarised): from 50 s to 94 s (both of those: 9 k-points) on 16 vCPUs (Intel Xeon), summing to 12 min."]}}